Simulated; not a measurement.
{"formula": "Ba2CoSbO6", "space_group": "C2/m", "property": "altermagnetism and spin splitting", "method": {"name": "r²SCAN+U (U = 2.3 eV on Co)", "program": "dft", "known_error": "Its classing of a given order agreed with a second analysis for all 137 antiferromagnets in our tests, so it is as sure as the calculated order and structure."}, "notes": ["The values leave out spin–orbit coupling.", "The remaining notes are on the crystal's structure and ground state.", "In our tests on oxides, the gap in r²SCAN with a U missed measured ones by 0.5 eV on average, and was about as often too wide as too narrow.", "r²SCAN+U can choose the wrong magnetic order, or give one to a crystal that really has none."], "values": {"is_altermagnet": false, "largest_spin_moment_within_a_sphere_μB": 2.99}, "structure": {"cell": {"a": 9.926, "b": 5.833, "c": 10.168, "beta": 110.03}, "sites": [["Ba", "4i", 0.1295, 0, 0.396], ["Ba", "4i", 0.2921, 0, 0.8597], ["Co", "2a", 0, 0, 0], ["Co", "2d", 0, 0.5, 0.5], ["Sb", "4i", 0.4038, 0, 0.2288], ["O", "4i", 0.1916, 0, 0.1287], ["O", "4i", 0.3956, 0, 0.6302], ["O", "8j", 0.0584, 0.2552, 0.8845], ["O", "8j", 0.1207, 0.278, 0.6285]], "relaxed_in": "r²SCAN+U (U = 2.3 eV on Co)", "starting_structure": "a guess, made by putting other elements into another crystal's structure, and relaxing or resizing it with learned potentials"}, "ground_state": {"method": "r²SCAN+U", "program": "dft", "energy_above_hull_meV_per_atom": 0, "magnetic_order": "antiferromagnetic"}, "notes_on_the_results": {"notes": ["In the calculated order, spins are opposed in all of the Co1–Co1 pairs at 5.76 Å and in none at 5.83 Å. An element's sites are numbered as they come in the structure. The real crystal's pattern can be another.", "It isn't an altermagnet, since a translation takes one spin's atoms to the other's, which makes the two spins' bands the same at every k-point. None of the orders that were searched is one.", "The remaining notes are on the crystal's structure and ground state.", "In r²SCAN+U, a start with 1 of a cell's 2 Co atoms switched from high to low spin, beside the 1 that is at low spin in the ground state too, relaxes to about 500 meV per switched Co above the ground state.", "In r²SCAN+U, the closest state found with a higher spin on some of its Co lies 727 meV per such Co above the ground state. The balance between spin states depends strongly on the U, so the real crystal may be in another.", "Its competing phases had fewer starts in their searches, so one with Co may have a lower state too, which would raise the energy above the hull."]}}